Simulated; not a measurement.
{"formula": "CsIn2NpI6", "space_group": "R3", "property": "relaxed structure and formation energy", "method": {"name": "r²SCAN+rVV10", "program": "dft", "known_error": "On compounds of Pa to Cm in our tests, with or without rVV10, it missed over 50 measured formation enthalpies by 0.07 to 0.08 eV per atom and 147 volumes by 2.2% on average. Its competing phases and elements may have used any of our builds."}, "notes": ["A learned potential took the relaxation's first steps, and DFT finished it. No distortion of lower symmetry was looked for, except any that an order of spins or orbitals brings, so the crystal may be unstable against one.", "The values with spin–orbit coupling rest on a further run, with no atom moved and the spins started along c. All the others leave it out. With Pa to Cm we haven't tested the coupling's effect on the formation energy against measurement, and it can differ much between functionals and between programs.", "In our tests the cohesive energies of Th to Cm missed by up to 1 eV per atom.", "A label such as In1 counts that element's sites, in the structure's order.", "The formation energy is relative to bcc Cs, fcc In, α-Np and solid I₂.", "Our list of phases has no other structure of this formula, so none was compared.", "A partly filled 5f shell has several states in r²SCAN, and a calculation can end in one that is up to 0.1 eV per atom above the lowest, with another gap and another ranking of the magnetic orders.", "The moments on neptunium are the spins alone, without the orbital moment, which opposes the spin and is usually as large or larger. The real moments on neptunium, and their order, may be quite different, or they may vanish.", "Neptunium has no stable isotope, so this crystal is radioactive.", "r²SCAN+rVV10 can choose the wrong magnetic order, or give one to a crystal that really has none."], "caution": "Some of these results are doubtful; see the notes after them.", "structure": {"cell": {"a": 8.633, "c": 22.414}, "sites": [["Cs", "3a", 0, 0, 0], ["In", "3a", 0, 0, 0.2022], ["In", "3a", 0, 0, 0.726], ["Np", "3a", 0, 0, 0.5293], ["I", "9b", 0.0519, 0.3576, 0.1175], ["I", "9b", 0.0939, 0.7359, 0.2862]], "relaxed_in": "r²SCAN+rVV10", "before_relaxation": {"source": "a calculated one from the Alexandria database", "space_group": "R3", "cell": {"a": 8.717, "c": 23.601}, "sites": [["Cs", "3a", 0, 0, 0], ["In", "3a", 0, 0, 0.1932], ["In", "3a", 0, 0, 0.7083], ["Np", "3a", 0, 0, 0.5176], ["I", "9b", 0.042, 0.3628, 0.1117], ["I", "9b", 0.0847, 0.7184, 0.2697]]}}, "values": {"formation_energy_eV_per_atom": -1.074, "energy_above_hull_meV_per_atom": 75, "cohesive_energy_eV_per_atom": 3.04, "band_gap_eV": 1.59, "gap_is_direct": false, "least_direct_gap_eV": 1.61, "density_g_per_cm3": 4.69, "volume_Å3_per_atom": 48.22, "magnetic_order": "ferromagnetic", "kind_of_order_is_decided_in_this_method": false, "net_moment_μB_per_formula_unit": 4.0, "formation_energy_with_spin_orbit_eV_per_atom": -1.035, "band_gap_with_spin_orbit_eV": 1.71, "dimensions_of_bonding": 3, "is_polar": true, "nearest_neighbours_Å": {"Np–I": 3.1, "In–I": 3.35, "Cs–I": 3.74}, "neighbours": {"Cs": "6 I (3 at 3.74 and 3 at 3.91 Å) [CsI₆ octahedron, angles 78 to 112°]", "In1": "6 I (3 at 3.35 and 3 at 3.46 Å) [InI₆ octahedron, angles 76 to 103°]", "In2": "6 I (3 at 3.40 and 3 at 3.48 Å)", "Np": "6 I (3 at 3.10 and 3 at 3.15 Å) [NpI₆ octahedron, angles 83 to 103°]", "I1": "1 Np at 3.10 Å, 2 In at 3.46 and 3.48 Å and 1 Cs at 3.91 Å", "I2": "1 Np at 3.15 Å, 2 In at 3.35 and 3.40 Å and 1 Cs at 3.74 Å"}, "lowest_mixture_of_other_formulas": [{"formula": "InI", "space_group": "Cmcm", "share_of_atoms": 0.4, "formation_energy_eV_per_atom": -0.522, "structure_is_from": "the Materials Project"}, {"formula": "Cs3NpI6", "space_group": "P4_2/m", "share_of_atoms": 0.333, "formation_energy_eV_per_atom": -1.679, "structure_is_by_analogy": true}, {"formula": "NpI3", "space_group": "Cmcm", "share_of_atoms": 0.267, "formation_energy_eV_per_atom": -1.425, "structure_is_from": "the Materials Project"}], "energy_above_that_mixture_meV_per_atom": 75}, "notes_on_the_results": {"notes": ["The hull is built from a list of measured and predicted phases of these elements, in the same method. Most of those were relaxed by a learned potential and then loosely by DFT, which in a few left the potential's cell as it was. Where a further search of such a phase's structure and magnetic order ended lower and lowers the hull, that result counts.", "Through its 6 I, In1 shares edges with 3 Np, and corners with 6 In (In–I–In 117 to 153°). Through its 6 I, In2 shares a face with 1 Np, and corners with 6 In (In–I–In 117 to 153°) and 3 Np. Through its 6 I, Np shares a face with 1 In, edges with 3 In, and corners with 3 In. That count leaves out Cs.", "The magnetic order is undecided, since the lowest states are too close to rank with confidence. The spins lie 8.6 Å or more apart and hardly couple, so they would be paramagnetic at all but the lowest temperatures.", "The gap depends on the order: in r²SCAN+rVV10 and on the same k-points, another state, with opposed spins and no net moment, has a gap that is 0.06 eV wider.", "The band gap is indirect, from Γ to the zone-boundary point k = (0, 0, 1.5). Both edges of the gap belong to the majority spin. The least direct gap within one spin lies at Γ. r²SCAN puts the filled 5f levels of neptunium too high and the empty ones too low, so the real gap may be much wider than r²SCAN's, as it was by 1.5 to 2 eV in our tests of three dioxides. Here k is in the reciprocal axes of the conventional cell."]}, "run_times": {"relaxation_and_ground_state": ["The learned potential PET-OMat, first guess at the structure, which DFT may not use (10 atoms): 15 s on 4 vCPUs (Intel Xeon).", "r²SCAN+rVV10 single point, 3 runs (10 atoms, spin-polarised): from 1.7 min (25 k-points, light settings) to 9.0 min (25 k-points) on 4 vCPUs (Intel Xeon), summing to 13 min.", "r²SCAN+rVV10 single point, 3 runs (20 atoms, 16 k-points, spin-polarised, light settings): 49 to 84 s each on 16 vCPUs (Intel Xeon), summing to 3.1 min.", "r²SCAN+rVV10 relaxation, 4 runs (spin-polarised): from 3.4 min (10 atoms, 98 k-points, 2 steps) to 33 min (20 atoms, 64 k-points, 2 steps) on 16 vCPUs (Intel Xeon), summing to 53 min.", "r²SCAN+rVV10 single point with band energies, 3 runs (10 atoms, spin-polarised): from 64 s (16 k-points, bands at 13 k-points) to 2.8 min (128 k-points, bands at 22 k-points) on 16 vCPUs, summing to 5.7 min.", "r²SCAN+rVV10+SOC single point with band energies, 2 runs (10 atoms, 16 k-points): 3.1 min (bands at 13 k-points) and 16 min (with a search for the band edges over many further k-points) on 16 vCPUs (Intel Xeon).", "Together these used 22 vCPU-hours."]}}